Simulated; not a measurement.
{"formula": "Sc2O2S", "space_group": "P-3m1", "property": "relaxed structure and formation energy", "method": {"name": "r²SCAN", "program": "dft", "known_error": "On oxides and halides in our tests, it missed measured formation enthalpies by 0.07 eV per atom and volumes by 1% on average. Its competing phases and elements may have used one too. Put on one zero, their energies agreed within 0.13 meV per atom in nine of ten, but about one magnetic run in fifty ended in another state."}, "notes": ["A learned potential took the relaxation's first steps, and DFT finished it. No distortion of lower symmetry was looked for, except any that an order of spins or orbitals brings, so the crystal may be unstable against one.", "The hull is built from a list of measured and predicted phases of these elements, in the same method. Most of those were relaxed by a learned potential and then loosely by DFT, which in a few left the potential's cell as it was.", "In our tests the cohesive energies of 22 transition metals missed by 0.4 eV per atom on average, and a compound carries its elements' errors in proportion.", "The formation energy is relative to hcp Sc (ferromagnetic in r²SCAN, unlike the real metal; the moments lower that metal by about 40 meV per Sc atom), O₂ molecules and orthorhombic S₈.", "The gap in r²SCAN is typically 20 to 30% too narrow, by our tests."], "values": {"formation_energy_eV_per_atom": -3.331, "energy_above_hull_meV_per_atom": 7, "cohesive_energy_eV_per_atom": 6.67, "band_gap_eV": 2.37, "gap_is_direct": false, "least_direct_gap_eV": 3.29, "density_g_per_cm3": 3.78, "volume_Å3_per_atom": 13.52, "magnetic_order": "none", "dimensions_of_bonding": 3, "is_polar": false, "nearest_neighbours_Å": {"Sc–O": 2.11, "Sc–S": 2.72}, "neighbours": {"Sc": "4 O (3 at 2.11 and 1 at 2.14 Å) and 3 S at 2.72 Å", "O": "4 Sc (3 at 2.11 and 1 at 2.14 Å)", "S": "6 Sc at 2.72 Å"}, "shortest_distances_of_other_pairs_Å": {"Sc–Sc": 3.36}, "lowest_mixture_of_other_formulas": [{"formula": "Sc2O3", "space_group": "Ia-3", "share_of_atoms": 0.667, "formation_energy_eV_per_atom": -3.857, "structure_is_from": "the Materials Project"}, {"formula": "Sc2S3", "space_group": "Fddd", "share_of_atoms": 0.333, "formation_energy_eV_per_atom": -2.197, "structure_is_from": "the Materials Project"}], "energy_above_that_mixture_meV_per_atom": -27}, "measured": ["Measured on Sc2O2S (hexagonal, P63/mmc): formation enthalpy -1828 kJ/mol (298 K).", "Measured on Sc2O2S (hexagonal, P63/mmc): formation enthalpy -1828 kJ/mol, or -3.789 eV/atom (298 K).", "Measured on Sc2SO2 (P63/mmc): volume 13.43 Å³/atom (diffraction)."], "structure": {"cell": {"a": 3.531, "c": 6.257}, "sites": [["Sc", "2d", "1/3", "2/3", 0.2866], ["O", "2d", "1/3", "2/3", 0.6294], ["S", "1a", 0, 0, 0]], "relaxed_in": "r²SCAN", "before_relaxation": {"source": "a calculated one from the Alexandria database", "space_group": "P-3m1", "cell": {"a": 3.552, "c": 6.294}, "sites": [["Sc", "2d", "1/3", "2/3", 0.2858], ["O", "2d", "1/3", "2/3", 0.6302], ["S", "1a", 0, 0, 0]]}}, "notes_on_the_results": {"notes": ["Through its 4 O and 3 S, Sc shares edges with 12 Sc, and corners with 3 Sc.", "The crystal lies 7 meV per atom above another structure of this formula, a measured one (COD 1537470) in space group P6_3/mmc. That structure has a formation energy of −3.338 eV per atom and 13.5 Å³ per atom, and is listed with 10 atoms in its primitive cell. On its own mesh of k-points, that structure's gap is 2.4 eV in r²SCAN.", "The relaxed crystal is itself among the listed phases, one built by analogy with a form of Lu₂O₂S.", "No moments survive from a start with parallel spins.", "The band gap is indirect, from A to K. The least direct gap lies at Γ."]}, "run_times": {"relaxation_and_ground_state": ["The learned potential PET-MAD, first guess at the structure, which DFT may not use (5 atoms): 17 s on 4 vCPUs (Intel Xeon).", "r²SCAN single point, 2 runs (5 atoms): 6 s (196 k-points, spin-polarised) and 9 s (648 k-points) on 4 vCPUs (AMD EPYC).", "r²SCAN relaxation (5 atoms, 196 k-points, 5 steps): 12 s on 4 vCPUs (AMD EPYC).", "r²SCAN single point with band energies, 6 runs (5 atoms, 196 k-points): from 4 s (bands at 6 k-points) to 10 s (bands at 118 k-points) on 4 vCPUs (AMD EPYC), summing to 35 s.", "Together these used 5.3 vCPU-minutes."]}}